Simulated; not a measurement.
{"material": "amorphous SiO₂/largely crystalline HfO₂ with an oxide layer of P, at 3.6×10¹⁴ cations/cm²", "family": "thinner and thicker dipole layers between amorphous silica and largely crystalline hafnia", "design": {"dopant": "P", "codopant": null, "share": 50, "cations": 4}, "added_cations_1e14_per_cm2": {"P": 3.63}, "method": "Learned potentials made this structure. NEP89 quenched the two films, and PET-MAD relaxed them, and then, with every mass set to 25 u, melted the middle of the stack at 5000 K, held it at 3200 K for 4.5 ps, cooled it to 1400 K in 9 ps and then to 100 K, and relaxed it. r²SCAN at 500 eV (PAW, Γ point, dipole correction) then relaxed it for up to 12 steps, towards 0.12 eV/Å. Atoms tagged 0 stayed where the potentials put them, and those tagged 2 moved as one body. The undoped stacks' and crystalline oxides' values were calculated beforehand in the DFT code, with the same PAW files. A threshold shift is the vacuum step of a blank, which is the same stack with a layer of HfO₂, less this stack's. In trials with P alone, at eight cations a cell, no chain of bonds joined the silica to the hafnia in 3 of 16 cells. The shift of such a cell is that of two separate faces with the oxide between them, and not of a bonded gate stack. The blank's layer has as many cations as this one. What HSE06 adds to the blank is taken from a blank with eight. No cell was tested for whether bonds still join the silica to the hafnia.", "check_against_measurements": "At this dose the method failed its check. With La, Al and Y, mean shifts from the blank were 0.165 V off, where predicting no shift gives 0.166, though the three came out in the measured order. From the stack with no layer, which wasn't the check's zero, they were 0.05 V off. The measured values were interpolated or scaled from other doses, and the other elements and quantities are unchecked at this one. No measured shift was compared for P.", "limits": "There is no silicon channel, gate metal or fixed charge, and the layer was put at the interface by hand. The potentials have no explicit long-range electrostatics. PET-MAD's energies favour large dipoles more than r²SCAN's do, so it probably exaggerates differences between layers. The slab's free faces can set its gap. The melt's height is fixed by an assumed volume for each oxide, which the added thickness mostly repeats.", "note": "This is one small glass. Its step scatters from glass to glass by 0.6 to 1.2 V, depending on the layer, so only the mean of many is a prediction. A state's shares are as the DFT code divides it among the atoms, and another division would give other shares.", "zero_of_the_shifts": "The blank only adds HfO₂ to HfO₂, which should shift nothing, yet its vacuum step lies 0.21 ± 0.05 V from that of the stack with no layer, for an unknown cause. So the zero of these shifts is unsure by about that much, and those from the blank were mostly more negative than the measured ones.", "threshold_shift_of_all_cells_V": {"mean": -0.43, "standard_error": 0.091, "cells": 123, "mean_from_the_stack_with_no_layer": -0.207}, "r2SCAN": {"vacuum_step_hafnia_less_silica_eV": -0.396, "slab_gap_eV": 4.19, "highest_filled_state_shares": {"Si": 0.0, "O": 0.95, "Hf": 0.05, "P": 0.0}, "lowest_empty_state_shares": {"Si": 0.0, "O": 0.36, "Hf": 0.63, "P": 0.0}, "threshold_shift_V": -1.19, "largest_force_left_eV_per_angstrom": 0.181, "dopants": {"P": {"effective_coordination_number": 3.9, "oxygen_bond_angstrom": 1.539, "share_of_its_oxygens_on_Si": 0.13, "share_of_its_oxygens_on_Hf": 0.67}}, "Si_O_Si_bridges": 46, "oxygens_on_one_Si": 4, "O_O_bonds": 0}, "structure_from_the_learned_potentials": {"cell_angstrom": [10.5, 10.5, 28.0], "elements": "Si Si Si Si O Si O O O O O O O O Si O Si O O O O Si Si O Si O Si Si O Si O Si O O Si O O Si Si O Si O O O Si O Si O O O O O O O O Si O O O Si O O O O O O Si O O O Si O O O O Hf Hf Hf O O Hf O Hf O Hf O O Hf O O Hf Hf O O Hf Hf O O Hf Hf O O O O Hf O O Hf O Hf O O Hf O O O O O O O Hf O O O O Hf Hf O O O O O Hf Hf O O O O O O O O Hf Hf O P O P O O P O O O P O O O", "tags": "10110101010010101001100110010000001010010001110011011111001011010101111012222222211112211112212111111122111221212121221211121121221112221212222211111111111111", "positions_angstrom": [[5.158, 10.25, 11.558], [0.029, 0.477, 6.02], [3.938, 2.381, 11.606], [1.866, 2.401, 9.658], [0.359, 4.674, 5.381], [9.383, 2.814, 10.906], [9.82, 3.483, 7.403], [8.784, 1.41, 11.45], [0.684, 6.24, 7.591], [6.764, 10.153, 11.545], [0.181, 1.954, 5.369], [3.672, 9.9, 7.672], [9.654, 7.59, 9.833], [10.15, 7.222, 5.392], [4.293, 3.947, 9.277], [7.643, 7.976, 5.47], [10.246, 6.345, 8.935], [6.54, 6.491, 7.268], [8.519, 3.264, 5.1], [4.441, 10.104, 10.13], [1.152, 8.024, 11.562], [5.299, 6.483, 8.28], [2.772, 0.63, 7.071], [3.61, 3.66, 12.574], [8.274, 10.443, 11.042], [7.267, 3.893, 7.322], [9.726, 9.904, 8.541], [2.597, 4.914, 12.743], [4.418, 3.445, 7.772], [9.18, 8.419, 5.897], [9.658, 9.838, 5.221], [4.358, 3.107, 6.201], [4.987, 6.878, 5.189], [2.139, 1.494, 8.299], [10.088, 4.435, 13.51], [1.559, 10.446, 6.229], [4.564, 8.9, 12.35], [0.732, 6.16, 5.961], [6.57, 6.749, 5.68], [5.257, 8.007, 8.844], [3.713, 6.039, 5.852], [9.44, 8.628, 7.516], [3.912, 6.239, 7.456], [4.898, 2.945, 10.41], [3.986, 8.996, 9.027], [2.938, 6.048, 11.618], [8.556, 4.02, 8.277], [9.779, 0.637, 7.465], [4.718, 1.127, 12.295], [9.691, 5.953, 13.961], [2.232, 6.563, 5.459], [0.33, 2.628, 10.139], [5.155, 5.336, 9.428], [9.302, 9.372, 11.749], [8.391, 3.289, 9.702], [10.398, 8.674, 10.79], [7.074, 5.351, 5.029], [8.817, 5.601, 8.6], [9.317, 3.811, 12.188], [9.993, 3.36, 5.792], [0.964, 5.942, 9.977], [2.595, 1.735, 10.96], [3.708, 4.437, 5.504], [0.428, 9.742, 9.619], [3.584, 1.677, 6.112], [1.1, 4.414, 12.862], [7.146, 3.866, 5.698], [2.662, 3.842, 9.505], [2.834, 7.963, 9.609], [8.389, 10.211, 9.439], [2.033, 6.975, 10.642], [5.812, 2.971, 5.468], [8.15, 0.652, 15.467], [0.777, 6.616, 22.918], [7.781, 6.615, 22.911], [4.28, 10.496, 21.44], [6.029, 2.661, 22.541], [7.78, 10.498, 21.442], [6.03, 4.132, 21.148], [9.532, 6.66, 20.955], [9.529, 2.66, 22.547], [5.488, 9.349, 14.56], [7.095, 9.352, 15.755], [9.542, 2.568, 17.185], [1.148, 9.278, 17.84], [6.031, 6.659, 20.955], [9.53, 4.132, 21.157], [5.757, 5.443, 15.264], [4.547, 3.866, 15.388], [4.211, 5.287, 19.169], [9.499, 7.026, 15.631], [7.78, 5.246, 21.438], [7.776, 3.808, 22.968], [0.721, 5.411, 19.287], [0.78, 5.248, 21.443], [8.126, 3.754, 16.387], [4.756, 2.634, 19.046], [9.955, 7.75, 17.634], [0.986, 3.028, 16.448], [2.918, 1.597, 18.814], [7.216, 4.336, 14.706], [7.026, 2.765, 17.853], [2.526, 1.412, 20.958], [2.529, 9.384, 21.157], [9.697, 1.319, 18.801], [0.584, 10.379, 19.375], [2.212, 7.731, 18.311], [0.778, 10.498, 21.444], [6.032, 1.409, 20.958], [5.941, 4.263, 18.842], [2.526, 6.663, 20.96], [1.376, 4.912, 16.785], [4.28, 5.247, 21.439], [3.277, 8.176, 14.347], [4.281, 6.613, 22.913], [9.088, 5.434, 16.915], [9.529, 9.383, 21.152], [4.28, 3.806, 22.966], [6.33, 9.844, 17.38], [6.03, 9.381, 21.151], [6.013, 0.98, 18.556], [7.87, 0.504, 19.288], [7.792, 5.204, 19.338], [0.779, 1.366, 22.918], [1.005, 2.381, 18.557], [9.494, 6.212, 18.816], [2.53, 2.66, 22.544], [9.87, 10.434, 17.18], [7.778, 9.057, 22.968], [0.776, 9.058, 22.969], [3.617, 6.551, 16.285], [2.356, 0.226, 17.424], [2.471, 5.823, 18.248], [2.528, 7.911, 22.545], [4.28, 9.055, 22.967], [0.78, 3.809, 22.971], [7.491, 7.375, 15.643], [7.78, 1.366, 22.917], [4.31, 0.157, 19.333], [4.279, 1.364, 22.912], [2.53, 4.133, 21.154], [9.529, 1.412, 20.961], [6.03, 7.909, 22.541], [9.529, 7.91, 22.541], [4.791, 1.561, 16.447], [3.831, 2.645, 16.018], [5.36, 6.934, 13.773], [2.664, 6.906, 15.148], [1.275, 7.378, 15.476], [2.824, 5.727, 14.162], [4.737, 8.305, 13.76], [9.369, 9.129, 15.183], [6.345, 5.144, 17.077], [0.228, 0.903, 15.049], [9.609, 0.136, 15.627], [2.583, 2.341, 15.164], [3.061, 3.134, 17.324], [10.003, 3.593, 14.913]]}, "structure_after_r2SCAN": {"cell_angstrom": [10.5, 10.5, 28.0], "elements": "Si Si Si Si O Si O O O O O O O O Si O Si O O O O Si Si O Si O Si Si O Si O Si O O Si O O Si Si O Si O O O Si O Si O O O O O O O O Si O O O Si O O O O O O Si O O O Si O O O O Hf Hf Hf O O Hf O Hf O Hf O O Hf O O Hf Hf O O Hf Hf O O Hf Hf O O O O Hf O O Hf O Hf O O Hf O O O O O O O Hf O O O O Hf Hf O O O O O Hf Hf O O O O O O O O Hf Hf O P O P O O P O O O P O O O", "tags": "10110101010010101001100110010000001010010001110011011111001011010101111012222222211112211112212111111122111221212121221211121121221112221212222211111111111111", "positions_angstrom": [[5.235, 10.171, 11.521], [0.029, 0.477, 6.02], [4.088, 2.309, 11.549], [1.942, 2.386, 9.673], [0.359, 4.674, 5.381], [9.471, 2.763, 10.843], [9.82, 3.483, 7.403], [8.85, 1.388, 11.42], [0.684, 6.24, 7.591], [6.835, 10.12, 11.511], [0.181, 1.954, 5.369], [3.672, 9.9, 7.672], [9.691, 7.574, 9.837], [10.15, 7.222, 5.392], [4.361, 3.91, 9.282], [7.643, 7.976, 5.47], [10.264, 6.325, 8.946], [6.54, 6.491, 7.268], [8.519, 3.264, 5.1], [4.476, 10.088, 10.11], [1.204, 8.0, 11.542], [5.299, 6.483, 8.28], [2.772, 0.63, 7.071], [3.963, 3.689, 12.415], [8.33, 10.427, 11.029], [7.267, 3.893, 7.322], [9.726, 9.904, 8.541], [2.875, 4.859, 12.627], [4.418, 3.445, 7.772], [9.18, 8.419, 5.897], [9.658, 9.838, 5.221], [4.358, 3.107, 6.201], [4.987, 6.878, 5.189], [2.139, 1.494, 8.299], [10.492, 4.226, 13.351], [1.559, 10.446, 6.229], [4.772, 8.719, 12.206], [0.732, 6.16, 5.961], [6.57, 6.749, 5.68], [5.265, 8.003, 8.836], [3.713, 6.039, 5.852], [9.44, 8.628, 7.516], [3.912, 6.239, 7.456], [5.009, 2.805, 10.281], [3.993, 8.993, 9.016], [3.069, 6.066, 11.541], [8.556, 4.02, 8.277], [9.779, 0.637, 7.465], [4.799, 1.037, 12.265], [10.237, 5.752, 13.843], [2.232, 6.563, 5.459], [0.385, 2.554, 10.056], [5.194, 5.317, 9.417], [9.354, 9.357, 11.736], [8.434, 3.266, 9.689], [10.452, 8.658, 10.783], [7.074, 5.351, 5.029], [8.817, 5.601, 8.6], [9.546, 3.767, 12.097], [9.993, 3.36, 5.792], [0.997, 5.917, 9.969], [2.682, 1.73, 10.966], [3.708, 4.437, 5.504], [0.437, 9.737, 9.606], [3.584, 1.677, 6.112], [1.445, 4.184, 12.614], [7.146, 3.866, 5.698], [2.735, 3.833, 9.546], [2.83, 7.964, 9.564], [8.397, 10.197, 9.428], [2.08, 6.953, 10.617], [5.812, 2.971, 5.468], [8.784, 0.417, 15.232], [1.558, 6.051, 22.611], [8.561, 6.05, 22.604], [5.061, 9.932, 21.133], [6.81, 2.096, 22.234], [8.56, 9.934, 21.135], [6.81, 3.567, 20.841], [10.313, 6.095, 20.648], [10.31, 2.096, 22.24], [6.029, 9.068, 14.252], [7.651, 9.122, 15.406], [10.258, 2.291, 17.007], [1.844, 8.832, 17.43], [6.812, 6.094, 20.648], [10.311, 3.567, 20.849], [6.477, 5.245, 15.014], [5.005, 3.899, 15.066], [4.97, 4.795, 18.893], [9.939, 6.74, 15.517], [8.561, 4.682, 21.13], [8.556, 3.244, 22.661], [1.466, 4.892, 19.035], [1.561, 4.684, 21.136], [8.75, 3.302, 16.066], [5.478, 2.108, 18.682], [10.472, 7.35, 17.474], [1.671, 2.816, 16.266], [3.666, 1.071, 18.456], [7.833, 4.07, 14.409], [7.732, 2.234, 17.57], [3.307, 0.847, 20.651], [3.309, 8.82, 20.85], [10.477, 0.888, 18.51], [1.343, 9.927, 19.026], [2.8, 7.374, 18.242], [1.558, 9.934, 21.136], [6.812, 0.844, 20.65], [6.678, 3.765, 18.533], [3.307, 6.098, 20.652], [2.065, 4.664, 16.63], [5.06, 4.682, 21.132], [3.756, 7.998, 14.296], [5.062, 6.049, 22.606], [9.685, 5.037, 16.624], [10.31, 8.818, 20.844], [5.061, 3.242, 22.659], [6.97, 9.544, 17.066], [6.811, 8.816, 20.844], [6.829, 0.5, 18.454], [8.69, -0.045, 19.008], [8.559, 4.637, 19.039], [1.56, 0.801, 22.611], [1.785, 1.935, 18.265], [10.23, 5.687, 18.532], [3.31, 2.096, 22.236], [10.635, 10.128, 16.796], [8.559, 8.492, 22.661], [1.557, 8.494, 22.662], [4.151, 6.348, 16.159], [3.143, -0.285, 17.062], [3.215, 5.507, 18.145], [3.309, 7.346, 22.238], [5.061, 8.491, 22.66], [1.561, 3.244, 22.664], [7.917, 7.062, 15.402], [8.561, 0.801, 22.61], [5.064, -0.356, 19.036], [5.06, 0.8, 22.605], [3.31, 3.568, 20.847], [10.31, 0.847, 20.654], [6.811, 7.344, 22.234], [10.309, 7.345, 22.234], [5.432, 1.432, 15.463], [4.408, 2.503, 15.471], [5.71, 6.669, 13.499], [3.141, 6.751, 15.106], [1.813, 7.344, 15.559], [2.989, 5.63, 14.075], [5.142, 8.062, 13.554], [9.811, 8.796, 14.942], [7.035, 4.639, 16.789], [0.795, 0.428, 14.502], [10.222, -0.193, 15.277], [3.048, 2.365, 14.72], [3.764, 2.653, 16.935], [10.508, 3.285, 14.691]]}, "run_times": ["melt and quench of 2 cells with the learned potential PET-MAD, 64 runs (158 atoms): 2,179 to 6,415 s each on 4 vCPUs (AMD EPYC, Intel Xeon).", "r²SCAN relaxation, 128 runs (158 atoms): 103 to 735 s each on 16 vCPUs (AMD EPYC, Intel Xeon).", "HSE06 single point, 4 runs (158 atoms): 361 to 470 s each on 16 vCPUs (AMD EPYC)."]}